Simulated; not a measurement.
{"formula": "CdZnTe2", "space_group": "R3m", "property": "piezoelectric response", "method": {"name": "r²SCAN+rVV10, from the Berry phases and stresses of strained cells, the Born charges and the vibrations at Γ, at 0 K, with the response to a field in r²SCAN", "program": "dft", "known_error": "In our tests of r²SCAN on three crystals like wurtzite, d₃₃ was 2 to 20% from the measured one, and a soft crystal's coefficients, or those whose electrons' and atoms' parts largely cancel, can be much further off."}, "notes": ["The coefficients are the independent ones of one domain, in Voigt's notation, with x along a and y in the plane of a and b. e is for a held strain, and d for a free crystal.", "The values leave out spin–orbit coupling.", "The remaining notes are on the crystal's structure and ground state.", "The gap in r²SCAN+rVV10 is typically 20 to 30% too narrow, by our tests.", "With spin–orbit coupling a gap in r²SCAN+rVV10 is usually too narrow, so it needn't be nearer the real one than the gap without."], "caution": "Some of these results are doubtful; see the notes after them.", "structure": {"cell": {"a": 4.446, "c": 21.933}, "sites": [["Cd", "3a", 0, 0, 0], ["Zn", "3a", 0, 0, 0.4977], ["Te", "3a", 0, 0, 0.128], ["Te", "3a", 0, 0, 0.6176]], "relaxed_in": "r²SCAN+rVV10", "starting_structure": "a calculated one from the Alexandria database"}, "values": {"largest_longitudinal_e_C_per_m2": 0.03, "largest_longitudinal_d_pC_per_N": 0.8, "largest_shear_d_pC_per_N": 1.6, "size_of_hydrostatic_d_pC_per_N": 0.1, "largest_longitudinal_g_mV_m_per_N": 8.5, "largest_thickness_coupling_k2_percent": 0.0, "largest_shear_thickness_coupling_k2_percent": 0.0, "largest_clamped_film_e31f_C_per_m2": 0.04, "largest_harvesting_figure_GPa": 0.0, "e_C_per_m2": {"e15": -0.02, "e22": 0.0, "e31": -0.02, "e33": 0.03}, "d_pC_per_N": {"d15": -1.5, "d22": 0.3, "d31": -0.3, "d33": 0.5}, "elastic_constants_GPa": {"C11": 72.6, "C12": 32.8, "C13": 30.7, "C33": 84.0, "C44": 15.5, "C14": -6.3}}, "ground_state": {"method": "r²SCAN+rVV10", "program": "dft", "energy_above_hull_meV_per_atom": 21, "magnetic_order": "none"}, "notes_on_the_results": {"notes": ["The longitudinal e is largest in size along c, at +0.02 C/m². Of that, −0.72 comes from the electrons with the atoms held, and +0.74 from the atoms' shifts, to which the vibration at 176 cm⁻¹ (69% Zn and 31% Te, by kinetic energy) gives +0.38.", "A plate's most nearly longitudinal thickness vibration has a coupling k² of under 0.1%, however the plate is cut. A shear thickness vibration's k² is under 0.1% in any cut.", "In a film that its substrate holds in the plane, the transverse coefficient e₃₁,f, which is the charge on its faces for a stretch in the plane, is up to 0.04 C/m² in size, with the film's normal along (x, y, z) = (0.00, −0.88, 0.47). The harvesting figure e₃₁,f²/ε is under 0.1 GPa.", "In size, the largest longitudinal d is 0.8 pC/N, along (x, y, z) = (0.00, −0.89, 0.46). The largest voltage coefficient g of a plate with electrodes on its faces, which is d over the free crystal's permittivity, both along its normal, is 8.5 mV m/N, along (x, y, z) = (0.00, −0.88, 0.47). The largest shear coefficient of any cut is 1.6 pC/N in size, with the field along a, and the shear in a plane that contains the field. The hydrostatic coefficient, which is the polarisation that an equal pressure on all sides gives, is 0.1 pC/N in size. For a field along the polar axis, in whichever sense gives the larger result, the least of the three principal strain coefficients is −0.3 pC/N. That is no further from zero than its error of 0.8 pC/N, so its sign isn't settled.", "No total e here reaches 0.1 C/m², and two programs' values can differ by 0.02 C/m², so e and the figures that follow from it are rough.", "The remaining notes are on the crystal's structure and ground state.", "Another structure of this formula, one from the Materials Project in space group I-42d, lies 18 meV per atom below the crystal."]}, "run_times": {"this_property": ["r²SCAN+rVV10 finite-difference Γ-point phonons with their ground state (4 atoms, 196 k-points): 24 s on 16 vCPUs (AMD EPYC).", "r²SCAN DFPT permittivity and Born charges with their ground state (4 atoms, 196 k-points, 784-point k-mesh for the density and further k-points of its own for the field's response): 57 s on 4 vCPUs (AMD EPYC).", "r²SCAN+rVV10 single point with Berry-phase polarisation, 5 runs (4 atoms, 8×8×8 k-mesh): 38 to 81 s each on 4 vCPUs (AMD EPYC), summing to 5.5 min.", "Together these used 32 vCPU-minutes."]}}